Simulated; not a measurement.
{"formula": "Ca2La3Sn3", "space_group": "P6_3/mcm", "property": "phonon-limited electrical resistivity", "method": {"name": "An attempt at harmonic phonons and their coupling to the electrons by linear response in r²SCAN, without spin–orbit coupling, and then at the Boltzmann equation, whose result our own script scales to the converged plasma energy", "program": "dft", "known_error": "In our tests it gave 0.35 to 1.6 times the measured resistivities of 37 compounds, and typically 0.85 times."}, "notes": ["The remaining notes are on the crystal's structure and ground state.", "r²SCAN can give a metal moments that are too large, or that the real one lacks, and can choose the wrong order."], "caution": "Some of these results are doubtful; see the notes after them.", "structure": {"cell": {"a": 9.468, "c": 6.911}, "sites": [["Ca", "4d", "1/3", "2/3", 0], ["La", "6g", 0.2658, 0, 0.25], ["Sn", "6g", 0.6172, 0, 0.25]], "relaxed_in": "r²SCAN", "starting_structure": "a calculated one from the Alexandria database"}, "values": {"resistivity_300K_microohm_cm": null}, "ground_state": {"method": "r²SCAN", "program": "dft", "energy_above_hull_meV_per_atom": 0, "magnetic_order": "ferromagnetic", "kind_of_order_is_decided_in_this_method": false}, "notes_on_the_results": {"notes": ["No value is given. The ground state has moments, which a run in PBEsol didn't keep, and this calculation is of the crystal without them.", "The run for the linear response has 5.1 times as many states at the Fermi level as the ground state's, so its coupling could be that of another state. Relaxed again, its volume is 0.1% larger. The run's numbers follow all the same. They may be far off.", "The DFT code relaxed the crystal again in r²SCAN, where its volume is 0.1% larger. Linear response gave its harmonic phonons and their coupling to the electrons, on a mesh that stands for a supercell 14 Å wide. The electrons' smearing of 0.4 eV, with which the phonons were calculated, can hide a weak charge-density wave. For the sums over the Fermi surface, the phonons and their coupling were interpolated onto a much denser mesh.", "By the Boltzmann equation, phonons give a perfect crystal 180 μΩ cm at 300 K, as the inverse of its mean conductivity. It is 171 in the plane of a and b, and 200 along c.", "Carriers, in r²SCAN: a plasma energy of 1.83 eV, 0.76 states per eV per atom at the Fermi level, and a root mean square speed of 0.24 × 10⁶ m/s. The plasma energy is a root mean square over directions. It is 1.96 in the plane of a and b, and 1.55 along c. The density of states is averaged over much less than 0.1 eV, and a mean over that range differs from it.", "Scattering: λ = 0.69, and λ_tr = 0.63 with each collision counted by how much it turns the current. Half of λ_tr comes from phonons under 7.7 meV. The lifetime, by Drude's formula, is 8.11 fs.", "In μΩ cm, the resistivity is 1207 λ_tr over the square of the plasma energy in eV, times 0.99 for how fully 300 K excites the phonons, and times 0.80 for the rest: the current favours the states that scatter least, and the bands change within kT of the Fermi level. With only the temperature and the phonons' excitation changed, as in Ziman's formula, it rises by 0.341% per K at 300 K, and falls to 39.7 μΩ cm at 77 K, where that formula errs high. Half of the resistivity at 77 K comes from phonons under 7.2 meV.", "The mean free path, weighted by the current, is 3.27 nm. A square wire 8 nm wide along a, the best of three directions at right angles, would have 214 μΩ cm, if its walls scatter every electron diffusely. Wires in other directions may differ: in our two tests on cubic metals, they gave up to 7% more in NiAl, and about twice as much in ReO₃.", "By Drude's formula, the resistivity is scaled from the plasma energy on the Fermi surface's mesh to the converged one. The mean free path isn't scaled, and its change with the mesh isn't given. With an eighth of the points on the mesh for the Fermi surface, the resistivity comes out within 1%, and the wire's differs by under 1%. The density of states on the mesh for the Fermi surface is 5% above the converged one, so λ is probably about as much too high. The figure that is given for the states at the Fermi level is the converged one, and not the mesh's. The phonons' own mesh wasn't refined.", "The Fermi level lies on a narrow peak, where the density of states is 56% above its mean over about 0.2 eV either way. The smeared phonons don't feel that peak, and scattering would wash it out, so λ may be too high.", "The remaining notes are on the crystal's structure and ground state.", "The magnetic order is undecided, since a rougher run with opposed spins, which are slight within the atomic spheres, ended near or below parallel spins and wasn't followed up."]}, "run_times": {"this_property": ["r²SCAN single point, 2 runs (16 atoms): 19 s (36 k-points) and 59 s (189 k-points) on 4 vCPUs (Intel Xeon).", "r²SCAN relaxation (16 atoms, 96 k-points, 5 steps): 15 s on 16 vCPUs (Intel Xeon).", "r²SCAN DFPT electron–phonon coupling with its ground state, Boltzmann resistivity and Eliashberg equations (16 atoms, 4×4×4 k-mesh, 2×2×2 q-mesh, 12×12×12 fine k- and q-mesh): 19 min on 60 vCPUs (Intel Xeon).", "Together these used 19 vCPU-hours."]}}